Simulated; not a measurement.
{"formula": "Pd", "space_group": "Fm-3m", "property": "sound speeds, the Debye temperature, and rough estimates of the thermal conductivity", "method": {"name": "Christoffel's equation for sound, starting from the crystal as relaxed in PBE+D3", "program": "dft", "run_in": "PBE+D3", "by_quantity": ["Debye temperature, longitudinal speed of sound, transverse speed of sound: PBE+D3, from the elastic constants"], "in_general": "The elastic constants, from strained cells in the ground state's own method, give the speeds and the Debye temperature. Cahill's model gives the conductivity of a glass, and Slack's formula a rough one for the crystal, with no scattering calculated and the anharmonicity guessed from Poisson's ratio. In our test on 51 measured crystals, with r²SCAN's elastic constants, Slack's was typically off by a factor of 2.6, either way. The ground state's own program gives the stresses. Our own scripts fit the elastic constants to them, and apply the published formulas."}, "structure": {"cell": {"a": 3.89}, "sites": [["Pd", "4a", 0, 0, 0]], "relaxed_in": "PBE+D3", "starting_structure": "a measured one from the Crystallography Open Database"}, "values": {"longitudinal_sound_speed_of_a_polycrystal_in_km/s": 4.67, "shear_sound_speed_of_a_polycrystal_in_km/s": 2.06, "Debye_mean_of_the_sound_speeds_in_km/s": 2.3, "highest_sound_speed_in_any_direction_in_km/s": 4.93, "lowest_sound_speed_in_any_direction_in_km/s": 1.57, "acoustic_impedance_of_a_polycrystal_in_MRayl": 56.1, "Debye_temperature_from_the_elastic_constants_in_K": 279, "least_lattice_thermal_conductivity_at_300_K_by_Cahill's_model_in_W/(m_K)": 0.75, "lattice_thermal_conductivity_at_300_K_by_Slack's_formula_in_W/(m_K)": null}, "notes_on_the_results": {"notes": ["Sound, from the elastic constants by the DFT code's PBE+D3: in a polycrystal 4.67 km/s lengthwise and 2.06 in shear, from a bulk modulus of 194 GPa, a shear modulus of 50.9 GPa and a density of 12.01 g/cm³. Its acoustic impedance is 56.1 MRayl.", "The three waves' speeds in km/s are 4.41, 2.47 and 2.47 along a. Over all directions they range from 1.57 to 4.93.", "Debye temperature: 279 K, from a mean speed of 2.30 km/s, which is over the single crystal's directions and weights the slowest waves most.", "Cahill's model gives 0.75 W/(m K) at 300 K for the conductivity that its lattice would have as a glass, which is roughly the least that it could have.", "In PBE+D3 it is a metal, whose electrons carry and scatter heat, so Slack's estimate is left out."]}, "run_times": {"this_calculation": ["PBE+D3 relaxation in a fixed cell for the elastic constants, 2 runs (1 atom, 30×30×30 k-mesh, 1 step): 15 s each on 4 vCPUs (Intel Xeon)."]}}